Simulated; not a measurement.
{"material": "amorphous ZnSnO₃", "defect": "Sn vacancy", "method": "These results are calculated by density functional theory, in the hybrid HSE06 unless a key names another functional. The film is modelled by 6 periodic cells, with no surface, which were chosen from 8 for a low energy and a wide gap. First the learned potential PET-MAD-S 1.6 quenched them from the melt at about 60 K/ps, with springs to keep hot anions from pairing. r²SCAN then aged each by keeping whichever of over 100 local disturbances lowered it, and r²SCAN+rVV10 relaxed it to zero stress. Plain r²SCAN then relaxed its atoms once more. Each site is a random Sn atom of a cell. The film only relaxes about the defect, and isn't melted or annealed with it. The search can move the defect by a bond or more, and to another place at each charge. Our plane-wave PAW DFT code relaxed each charge at fixed volume and spin, first in r²SCAN (500 eV) from distorted starts and from the neighbouring charges' structures, and then in HSE06 (450 eV) from the best of those, at the k-point (¼, ¼, ¼), with Γ too for the band edges. Spin–orbit coupling and zero-point motion are left out. Charged cells have Kumagai and Oba's correction, and vertical levels that of Gake et al., both in our own code, with the film's dielectric constants from perturbation theory in r²SCAN, at Γ in one to three of its cells.", "known_error": "In our tests, mostly on vacancies, H and main-group guests in oxides and nitrides, a site's thermodynamic level in HSE06 moved by 0.05 eV in VASP at the same structures (root mean square), by 0.2 in a cell four times as large, and by 0.2 with 60% more starts, which moved a mean of six sites by 0.1. Most hardly moved, and a few by 1 eV or more. Those starts moved HSE06's vertical levels by 0.4 eV, and formation energies in both HSE06 and r²SCAN by 0.2, apart from two sites in Si₃N₄. Where we compared them, HSE06's gaps of such cells lay from about 1.5 eV under measured ones (SiO₂ and AlN) to about 1 over (Nb₂O₅), so whether a level near an edge is in a real film's gap isn't settled.", "check_against_measurements": "In HSE06, eleven vertical levels in amorphous oxides were 0.9 eV from measured absorption, photoemission and detrapping energies (root mean square), which misses our bar of 0.6, though an absorption also has the attraction that these leave out. The error in a change was 1.2 eV, against 2.1 for predicting none. HSE06's thermodynamic levels in two silicate glasses failed against redox potentials in melts: under 80% of pairs were in order, and changes were worse than predicting none. A melt compensates each charge and these cells don't, and the errors follow the defect's charge, by about 1 eV for each unit.", "definitions": "A level is the Fermi level at which two relaxed charges are equal in energy, whatever barrier lies between them. A vertical level keeps the atoms of its first charge, and has no attraction between electron and hole. Each method's edges are its own highest filled and lowest empty levels of the same cell with nothing added. They can be tail states, and they and the film's own traps can lie on the miscoordinated atoms that a fast quench leaves. U is the level at which a charge gains an electron less that at which it loses one. It is given only at sites where every carrier is on or beside the defect, so its mean needn't be the difference of the mean levels. A carrier counts as spread if under about half of it lies in a sphere of 15 atoms' volume. So small a cell can't hold a shallow, hydrogen-like state. A state with no unpaired electron is spin-restricted. Each method has its own state of each charge, which is the lowest that it found, except that one with a spread carrier has to be 0.7 eV lower to count, and one with a carrier trapped elsewhere 0.5 eV. Charges that weren't tried can be lower, as the film itself can trap further carriers. A bond is any contact within 0.45 Å of the covalent radii's sum that no third atom bridges at over 80°. Formation energies have the Fermi level at the method's own valence edge, and exchange atoms with grey Sn. They leave out what the glass itself gained, where undoing the defect shows a gain. An atom's spin or share is that in its Voronoi cell.", "charges_tried": ["−2", "−3", "−4"], "site": "5 of 6", "place_angstrom": [6.37, 3.23, 7.13], "bonds_of_the_Sn_that_was_there_in_r2scan": "O at 2.05, O at 2.05, O at 2.08, O at 2.08, O at 2.12, O at 2.14 Å", "the_host_cells_atoms_by_number_of_bonds_in_r2scan": {"O": {"3": 44, "4": 19}, "Sn": {"5": 6, "6": 15}, "Zn": {"3": 1, "4": 15, "5": 5}}, "structure_before_relaxing_made_from_the_r2scan_host": {"lattice_angstrom": [[10.829, -0.054, -0.116], [-0.051, 10.991, 0.168], [-0.115, 0.17, 10.831]], "positions_angstrom": {"O1": [5.59, 1.34, 6.99], "O2": [10.02, 7.13, 3.83], "O3": [5.53, 1.42, 10.45], "O4": [0.97, 8.15, 5.74], "O5": [3.1, 6.61, 8.19], "O6": [7.96, 2.64, 5.92], "O7": [8.58, 5.85, 9.74], "O8": [3.0, 1.12, 8.79], "O9": [9.78, 3.94, 2.46], "O10": [4.75, 8.95, 3.37], "O11": [2.29, 5.01, 5.63], "O12": [2.45, 0.02, 1.31], "O13": [3.14, 5.42, 10.56], "O14": [0.18, 4.65, 10.52], "O15": [4.3, 9.68, 7.27], "O16": [6.32, 9.38, 0.71], "O17": [3.99, 10.98, 5.03], "O18": [1.65, 11.0, 6.86], "O19": [8.86, 8.48, 10.56], "O20": [10.04, 9.82, 4.89], "O21": [0.06, 1.63, 1.02], "O22": [8.53, 11.06, 10.57], "O23": [6.7, 10.26, 5.08], "O24": [7.37, 0.75, 2.51], "O25": [5.36, 3.75, 1.13], "O26": [0.18, 2.15, 6.53], "O27": [10.34, 6.23, 1.42], "O28": [4.1, 4.98, 3.24], "O29": [10.47, 1.85, 9.08], "O30": [9.43, 8.11, 7.89], "O31": [7.02, 9.9, 8.58], "O32": [8.67, 6.55, 5.96], "O33": [-0.08, 9.27, 1.86], "O34": [9.08, 0.14, 7.23], "O35": [9.76, 4.13, 7.56], "O36": [1.73, 3.93, 8.41], "O37": [1.72, 7.09, 3.13], "O38": [7.68, 6.02, 1.39], "O39": [1.74, 1.89, 4.02], "O40": [0.34, 10.25, 9.75], "O41": [8.08, 3.14, 0.38], "O42": [8.03, 9.15, 2.89], "O43": [6.97, 3.7, 3.3], "O44": [9.81, 1.39, 3.95], "O45": [5.64, 7.29, 9.68], "O46": [4.26, 2.4, 3.42], "O47": [1.15, 7.55, 10.08], "O48": [1.65, 4.16, 2.46], "O49": [5.39, 4.43, 5.74], "O50": [2.81, 2.67, 11.07], "O51": [6.69, 6.54, 3.9], "O52": [7.55, 2.42, 8.59], "O53": [7.12, 5.17, 7.52], "O54": [5.1, 3.88, 8.73], "O55": [4.78, 6.73, 1.62], "O56": [3.26, 2.58, 6.41], "O57": [4.83, 0.5, 1.97], "O58": [1.57, 10.34, 3.98], "O59": [0.53, 6.11, 7.54], "O60": [10.59, 4.4, 4.78], "O61": [3.67, 9.74, 10.33], "O62": [3.77, 7.46, 5.21], "O63": [6.07, 7.85, 6.53], "Sn64": [9.12, 9.78, 8.98], "Sn65": [3.69, 0.75, 10.75], "Sn66": [3.3, 4.15, 1.37], "Sn67": [0.3, 5.53, 3.24], "Sn68": [3.69, 3.75, 4.83], "Sn69": [9.11, 6.01, 7.84], "Sn70": [0.68, 4.13, 6.64], "Sn71": [3.1, 0.59, 3.19], "Sn72": [9.31, 4.73, 0.6], "Sn73": [6.05, 5.35, 2.4], "Sn74": [2.3, 6.93, 6.41], "Sn75": [0.51, 0.6, 5.14], "Sn76": [6.04, 2.21, 2.37], "Sn77": [6.69, 6.14, 5.83], "Sn78": [0.55, 8.67, 3.74], "Sn79": [3.68, 0.59, 6.79], "Sn80": [4.95, 9.14, 5.39], "Sn81": [1.51, 5.75, 9.39], "Sn82": [6.21, 10.0, 2.59], "Sn83": [9.23, 2.17, 7.5], "Zn84": [6.58, 10.94, 10.15], "Zn85": [8.8, 9.61, 1.2], "Zn86": [7.02, 11.01, 6.89], "Zn87": [3.4, 3.05, 8.45], "Zn88": [4.63, 5.74, 9.18], "Zn89": [8.48, 10.83, 4.2], "Zn90": [3.67, 7.14, 3.21], "Zn91": [6.38, 3.17, 10.1], "Zn92": [0.3, 2.49, 2.72], "Zn93": [9.81, 8.19, 5.99], "Zn94": [5.59, 8.6, 8.3], "Zn95": [10.76, 7.73, 0.39], "Zn96": [8.34, 7.21, 2.96], "Zn97": [9.13, 1.87, 10.69], "Zn98": [0.98, 0.76, 8.34], "Zn99": [8.88, 3.23, 4.21], "Zn100": [0.57, 10.82, 0.89], "Zn101": [7.39, 7.23, 10.49], "Zn102": [1.99, 9.17, 9.72], "Zn103": [4.83, 8.13, 0.33], "Zn104": [0.9, 2.86, 10.41]}}, "gap_in_hse06_ev": 2.44, "gap_in_r2scan_ev": 1.25, "levels": [{"charges": "−2/−3", "above_valence_edge_in_hse06_ev": 2.14, "below_conduction_edge_in_hse06_ev": 0.3, "above_valence_edge_in_r2scan_ev": 0.81}, {"charges": "−3/−4", "above_valence_edge_in_hse06_ev": 1.13, "below_conduction_edge_in_hse06_ev": 1.31, "above_valence_edge_in_r2scan_ev": 0.61}, {"charges": "−2/−4", "above_valence_edge_in_hse06_ev": 1.63, "below_conduction_edge_in_hse06_ev": 0.81, "above_valence_edge_in_r2scan_ev": 0.71}], "vertical_levels": [{"from_charge": "−3", "to_charge": "−4", "above_valence_edge_in_hse06_ev": 2.55, "below_conduction_edge_in_hse06_ev": -0.12, "notes_on_hse06": ["Here it lies within the conduction band."]}], "u_by_charge_in_hse06_ev": {"−3": -1.01}, "states_in_hse06": [{"charge": "−2", "unpaired_electrons": 0, "carriers": "on or beside the defect", "lowest_of_the_charges_tried_at_fermi_levels": "below 1.63 eV", "formation_energy_in_r2scan_ev": 8.53, "correction_included_in_hse06_ev": 0.97, "new_bonds_between_anions": ["O6–O44 at 1.46 Å"], "other_minima": [{"uncorrected_energy_over_this_in_hse06_ev": 0.83, "unpaired_electrons": 2, "carriers": "some trapped elsewhere in the film"}, {"uncorrected_energy_over_this_in_hse06_ev": 2.15, "unpaired_electrons": 0, "carriers": "some spread over the cell"}], "unpaired_electrons_tried_in_either_method": [0, 2], "starts": {"HSE06": 3, "r²SCAN": 23}, "largest_force_ev_per_angstrom": 0.029, "relaxed_positions_of_atoms_that_moved_over_0.15_angstrom": {"O1": [5.56, 1.4, 7.3], "O5": [2.89, 6.92, 8.43], "O6": [8.2, 1.76, 5.73], "O7": [8.77, 5.83, 9.71], "O8": [3.07, 1.11, 8.93], "O10": [4.61, 9.08, 3.37], "O11": [2.54, 5.09, 5.9], "O13": [2.96, 5.41, 10.75], "O14": [0.06, 4.52, 10.59], "O16": [6.01, 9.74, 0.77], "O17": [4.09, 11.24, 5.08], "O18": [1.8, 10.91, 7.04], "O19": [8.65, 8.53, 10.45], "O22": [8.4, 11.14, 10.21], "O23": [6.6, 10.33, 4.78], "O24": [7.5, 0.77, 2.16], "O25": [5.22, 3.92, 1.02], "O26": [0.29, 2.13, 6.42], "O27": [10.15, 6.24, 1.51], "O30": [9.31, 8.04, 7.77], "O31": [7.2, 10.15, 8.09], "O32": [8.71, 6.33, 5.84], "O34": [9.87, 0.01, 7.2], "O35": [9.78, 4.02, 7.31], "O38": [7.59, 5.91, 1.24], "O39": [1.15, 1.46, 3.89], "O40": [0.3, 10.12, 9.89], "O42": [7.87, 9.15, 2.66], "O43": [6.74, 3.47, 2.97], "O44": [9.01, 1.42, 4.56], "O45": [5.64, 7.47, 9.59], "O46": [3.51, 2.68, 3.28], "O47": [0.85, 7.45, 10.21], "O48": [1.48, 4.26, 2.32], "O49": [5.62, 4.37, 5.71], "O51": [6.83, 6.37, 3.83], "O52": [7.74, 2.36, 8.38], "O53": [7.13, 5.43, 7.65], "O54": [4.84, 4.2, 8.73], "O56": [3.1, 2.56, 6.22], "O57": [4.82, 0.8, 2.06], "O58": [1.9, 10.11, 4.3], "O60": [10.97, 4.47, 4.76], "O61": [3.5, 9.68, 10.41], "O62": [3.65, 7.56, 5.28], "O63": [6.11, 7.91, 6.29], "Sn64": [9.14, 9.74, 8.83], "Sn65": [3.77, 0.6, 10.89], "Sn66": [3.27, 4.01, 1.55], "Sn68": [3.88, 3.85, 4.94], "Sn70": [0.88, 4.07, 6.65], "Sn71": [2.99, 0.69, 3.29], "Sn74": [2.26, 6.98, 6.57], "Sn75": [0.55, 0.35, 5.45], "Sn76": [6.4, 2.26, 1.31], "Sn79": [3.73, 0.73, 6.9], "Sn80": [4.8, 9.22, 5.36], "Sn81": [1.39, 5.7, 9.53], "Sn82": [6.07, 10.24, 2.7], "Sn83": [9.43, 2.05, 7.45], "Zn84": [6.64, 11.81, 9.2], "Zn85": [8.0, 9.74, 0.77], "Zn86": [6.8, 11.34, 6.46], "Zn87": [3.44, 3.07, 9.07], "Zn88": [4.47, 5.91, 9.36], "Zn89": [8.49, 10.55, 3.95], "Zn91": [6.3, 3.56, 7.73], "Zn92": [0.37, 2.65, 2.64], "Zn93": [9.77, 8.0, 5.85], "Zn94": [5.85, 8.71, 8.11], "Zn95": [10.48, 7.83, 0.49], "Zn98": [1.05, 0.55, 8.54], "Zn99": [8.44, 2.96, 3.55], "Zn101": [7.37, 7.03, 10.27], "Zn102": [1.92, 8.9, 9.82]}}, {"charge": "−3", "unpaired_electrons": 1, "carriers": "on or beside the defect", "formation_energy_in_r2scan_ev": 9.34, "correction_included_in_hse06_ev": 1.64, "atoms_with_most_spin": [{"atom": "O1", "spin": 0.8, "from_where_the_vacancy_was_made_angstrom": 2.5, "bonds": "Zn at 1.99, Sn at 2.12, Zn at 2.21 Å"}, {"atom": "O31", "spin": 0.11, "from_where_the_vacancy_was_made_angstrom": 4.5, "bonds": "Zn at 1.91, Zn at 1.96, Sn at 2.06 Å"}], "other_minima": [{"uncorrected_energy_over_this_in_hse06_ev": -0.19, "unpaired_electrons": 1, "carriers": "some trapped elsewhere in the film"}, {"uncorrected_energy_over_this_in_hse06_ev": 0.15, "unpaired_electrons": 1}], "unpaired_electrons_tried_in_either_method": [1], "starts": {"HSE06": 3, "r²SCAN": 18}, "largest_force_ev_per_angstrom": 0.027, "relaxed_positions_of_atoms_that_moved_over_0.15_angstrom": {"O1": [5.61, 0.9, 7.24], "O5": [2.91, 6.79, 8.42], "O6": [8.06, 2.2, 5.63], "O7": [8.75, 5.81, 9.76], "O10": [4.59, 9.04, 3.37], "O11": [2.49, 4.96, 5.93], "O13": [2.94, 5.42, 10.84], "O14": [0.1, 4.52, 10.59], "O15": [4.17, 9.59, 7.26], "O16": [6.01, 9.7, 0.82], "O17": [4.01, 11.13, 5.12], "O19": [8.66, 8.49, 10.47], "O22": [8.43, 11.15, 10.3], "O23": [6.49, 10.28, 4.78], "O24": [7.51, 0.72, 2.15], "O25": [5.27, 3.92, 1.05], "O26": [0.17, 2.21, 6.37], "O28": [4.14, 5.13, 3.33], "O29": [10.5, 1.96, 8.95], "O31": [7.02, 9.99, 8.41], "O33": [-0.14, 9.36, 2.02], "O34": [9.57, 0.08, 7.25], "O35": [9.62, 4.11, 7.35], "O39": [1.62, 1.79, 4.03], "O42": [7.91, 9.12, 2.64], "O43": [6.89, 3.46, 2.98], "O44": [9.88, 1.25, 3.68], "O46": [3.85, 2.68, 3.31], "O47": [0.91, 7.52, 10.23], "O49": [5.6, 4.49, 5.77], "O51": [6.81, 6.42, 3.86], "O52": [7.61, 2.33, 8.44], "O53": [7.12, 5.62, 7.74], "O54": [4.86, 4.18, 8.86], "O55": [4.91, 6.82, 1.64], "O56": [3.55, 2.51, 6.44], "O57": [4.87, 0.75, 2.08], "O58": [1.73, 10.27, 4.11], "O59": [0.46, 6.07, 7.68], "O60": [10.85, 4.61, 4.82], "O63": [6.09, 7.94, 6.36], "Sn66": [3.31, 3.96, 1.58], "Sn68": [3.93, 3.85, 4.96], "Sn76": [6.48, 2.27, 1.36], "Sn79": [3.55, 0.52, 6.9], "Sn81": [1.4, 5.73, 9.58], "Sn82": [6.12, 10.2, 2.75], "Sn83": [9.21, 2.12, 7.31], "Zn84": [6.66, 11.7, 9.3], "Zn85": [7.93, 9.68, 0.73], "Zn86": [6.82, 11.76, 5.88], "Zn88": [4.44, 5.85, 9.55], "Zn89": [9.07, 10.59, 3.23], "Zn91": [6.53, 3.84, 8.15], "Zn95": [10.5, 7.88, 0.52], "Zn97": [9.22, 1.87, 10.49], "Zn98": [0.71, 0.57, 8.32], "Zn99": [8.59, 2.85, 3.85], "Zn101": [7.35, 7.01, 10.35], "Zn102": [1.9, 9.03, 9.83]}}, {"charge": "−4", "unpaired_electrons": 0, "lowest_of_the_charges_tried_at_fermi_levels": "above 1.63 eV", "formation_energy_in_r2scan_ev": 9.95, "correction_included_in_hse06_ev": 2.59, "unpaired_electrons_tried_in_either_method": [0], "starts": {"HSE06": 2, "r²SCAN": 10}, "largest_force_ev_per_angstrom": 0.022, "relaxed_positions_of_atoms_that_moved_over_0.15_angstrom": {"O1": [5.51, 1.15, 7.25], "O5": [2.93, 6.8, 8.44], "O6": [8.04, 2.19, 5.63], "O7": [8.76, 5.81, 9.76], "O10": [4.6, 9.05, 3.39], "O11": [2.49, 5.03, 5.93], "O13": [2.96, 5.41, 10.84], "O14": [0.11, 4.52, 10.59], "O15": [4.15, 9.58, 7.25], "O16": [6.0, 9.68, 0.87], "O17": [4.03, 11.17, 5.1], "O19": [8.67, 8.49, 10.52], "O22": [8.48, 11.14, 10.31], "O23": [6.49, 10.32, 4.81], "O24": [7.52, 0.73, 2.15], "O25": [5.28, 3.92, 1.05], "O26": [0.17, 2.2, 6.33], "O28": [4.15, 5.13, 3.35], "O29": [10.54, 1.96, 8.92], "O33": [-0.13, 9.38, 2.04], "O34": [9.61, 0.06, 7.26], "O35": [9.66, 4.09, 7.34], "O39": [1.6, 1.77, 3.96], "O42": [7.92, 9.12, 2.65], "O43": [6.89, 3.44, 2.97], "O44": [9.88, 1.24, 3.68], "O46": [3.85, 2.69, 3.31], "O47": [0.94, 7.52, 10.27], "O49": [5.59, 4.45, 5.79], "O51": [6.83, 6.38, 3.88], "O52": [7.68, 2.33, 8.47], "O53": [7.14, 5.53, 7.71], "O54": [4.87, 4.15, 8.8], "O55": [4.92, 6.81, 1.66], "O57": [4.88, 0.76, 2.07], "O58": [1.77, 10.25, 4.12], "O59": [0.47, 6.07, 7.7], "O60": [10.88, 4.61, 4.83], "O63": [6.09, 7.92, 6.37], "Sn66": [3.31, 3.95, 1.59], "Sn68": [3.89, 3.85, 4.97], "Sn74": [2.32, 6.94, 6.58], "Sn76": [6.49, 2.26, 1.33], "Sn81": [1.41, 5.73, 9.59], "Sn82": [6.13, 10.21, 2.78], "Sn83": [9.23, 2.09, 7.28], "Zn84": [6.56, 11.73, 9.1], "Zn85": [7.91, 9.71, 0.72], "Zn86": [6.63, 11.86, 5.94], "Zn88": [4.47, 5.81, 9.54], "Zn89": [9.08, 10.58, 3.23], "Zn91": [6.45, 3.71, 7.93], "Zn95": [10.51, 7.88, 0.54], "Zn97": [9.2, 1.89, 10.4], "Zn98": [0.76, 0.54, 8.32], "Zn99": [8.58, 2.81, 3.84], "Zn101": [7.36, 7.02, 10.35], "Zn102": [1.93, 9.03, 9.84]}}]}